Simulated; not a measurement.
{"formula": "SrAl4Se7", "space_group": "Pmn2_1", "property": "electric field gradients and quadrupole couplings", "method": {"name": "r²SCAN+rVV10", "program": "dft", "known_error": "In our tests on 74 crystals, 83 quadrupole couplings of various elements lay typically 10% from the measured ones, and within 25% four times in five, though small ones can be far off."}, "notes": ["The gradients are for atoms at rest. Vzz is the tensor's principal value of largest size. A coupling is the size of eQVzz/h, for the isotope's tabulated quadrupole moment Q (Stone, IAEA, INDC(NDS)-0833, 2021). A site's number counts its element's sites in the structure's order.", "The remaining notes are on the crystal's structure and ground state.", "The gap in r²SCAN+rVV10 is typically 20 to 30% too narrow, by our tests."], "caution": "Some of these results are doubtful; see the notes after them.", "structure": {"cell": {"a": 15.519, "b": 6.508, "c": 6.223}, "sites": [["Sr", "2a", 0, 0.1107, 0], ["Al", "4b", 0.1204, 0.6606, 0.3004], ["Al", "4b", 0.249, 0.1765, 0.3142], ["Se", "2a", 0, 0.847, 0.432], ["Se", "4b", 0.1141, 0.3128, 0.4097], ["Se", "4b", 0.1154, 0.6981, 0.9207], ["Se", "4b", 0.2457, 0.182, 0.9219]], "relaxed_in": "r²SCAN+rVV10", "starting_structure": "a calculated one from the Alexandria database"}, "values": {"sites": {"Sr": {"Vzz_1e21_V_per_m2": -2.74, "asymmetry": 0.11, "isotope": "87Sr", "quadrupole_coupling_size_MHz": 20.2, "highest_NQR_line_MHz": 3.37}, "Al1": {"Vzz_1e21_V_per_m2": 1.38, "asymmetry": 0.44, "Vzz_axis": "towards a neighbouring Se", "isotope": "27Al", "quadrupole_coupling_size_MHz": 4.88, "highest_NQR_line_MHz": 1.41}, "Al2": {"Vzz_1e21_V_per_m2": -2.15, "asymmetry": 0.33, "Vzz_axis": "at 26° to its shortest bond (to Se)", "isotope": "27Al", "quadrupole_coupling_size_MHz": 7.63, "highest_NQR_line_MHz": 2.24}, "Se1": {"Vzz_1e21_V_per_m2": -16.2, "asymmetry": 0.7}, "Se2": {"Vzz_1e21_V_per_m2": -14.5, "asymmetry": 0.65}, "Se3": {"Vzz_1e21_V_per_m2": -13.4, "asymmetry": 0.9}, "Se4": {"Vzz_1e21_V_per_m2": -12.1, "asymmetry": 0.07}}}, "ground_state": {"method": "r²SCAN+rVV10", "program": "dft", "energy_above_hull_meV_per_atom": 49, "magnetic_order": "none"}, "notes_on_the_results": {"notes": ["By Löwdin's projections, Al1's p orbital along the axis of Vzz holds 0.53 electrons, and the two across it 0.57 each on average; Al2's p orbital along the axis of Vzz holds 0.60 electrons, and the two across it 0.53 each on average. These counts move charge from anions to cations, so they compare only between sites with like neighbours, and to about 0.03 electron. In our tests an imbalance of under 0.2 electron followed the gradient poorly.", "Where the asymmetry is near 1, Vzz's sign and axis say little."]}, "run_times": {"this_property": ["r²SCAN+rVV10 single point with electric field gradients (24 atoms, 60 k-points): 24 s on 16 vCPUs (AMD EPYC).", "r²SCAN+rVV10 single point (24 atoms, 60 k-points): 42 s on 16 vCPUs (AMD EPYC).", "Together these used 18 vCPU-minutes."]}}